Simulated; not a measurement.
{"formula": "C12H13N3O5", "space_group": "P-1", "property": "electric field gradients and quadrupole couplings", "method": {"name": "r²SCAN+rVV10", "program": "dft", "known_error": "In our tests on 74 crystals, 83 quadrupole couplings of various elements lay typically 10% from the measured ones, and within 25% four times in five, though small ones can be far off."}, "notes": ["The gradients are for atoms at rest. Vzz is the tensor's principal value of largest size. A coupling is the size of eQVzz/h, for the isotope's tabulated quadrupole moment Q (Stone, IAEA, INDC(NDS)-0833, 2021). A site's number counts its element's sites in the structure's order.", "Our tests had no ²H, and no ¹⁴N in a molecule. Where water or a CH₃, NH₃ or NH₄ group turns, a measured coupling is an average, and can be far smaller.", "The remaining notes are on the crystal's structure and ground state.", "In a crystal of molecules, the gap in r²SCAN+rVV10 was typically 35 to 45% narrower than by G₀W₀ in our tests."], "caution": "Some of these results are doubtful; see the notes after them.", "values": {"sites": {"C1": {"Vzz_1e21_V_per_m2": 3.0, "asymmetry": 0.2}, "C2": {"Vzz_1e21_V_per_m2": -2.65, "asymmetry": 0.57}, "C3": {"Vzz_1e21_V_per_m2": 0.77, "asymmetry": 0.39}, "C4": {"Vzz_1e21_V_per_m2": 2.78, "asymmetry": 0.54}, "C5": {"Vzz_1e21_V_per_m2": 1.33, "asymmetry": 0.32}, "C6": {"Vzz_1e21_V_per_m2": 3.77, "asymmetry": 0.14}, "C7": {"Vzz_1e21_V_per_m2": -2.82, "asymmetry": 0.52}, "C8": {"Vzz_1e21_V_per_m2": 1.46, "asymmetry": 0.49}, "C9": {"Vzz_1e21_V_per_m2": 2.72, "asymmetry": 0.15}, "C10": {"Vzz_1e21_V_per_m2": 2.04, "asymmetry": 0.78}, "C11": {"Vzz_1e21_V_per_m2": 3.2, "asymmetry": 0.11}, "C12": {"Vzz_1e21_V_per_m2": 3.68, "asymmetry": 0.84}, "H1": {"Vzz_1e21_V_per_m2": 2.75, "asymmetry": 0.05, "isotope": "2H", "quadrupole_coupling_size_MHz": 0.19, "highest_NQR_line_MHz": 0.145}, "H2": {"Vzz_1e21_V_per_m2": 2.83, "asymmetry": 0.03, "isotope": "2H", "quadrupole_coupling_size_MHz": 0.195, "highest_NQR_line_MHz": 0.148}, "H3": {"Vzz_1e21_V_per_m2": 2.81, "asymmetry": 0.03, "isotope": "2H", "quadrupole_coupling_size_MHz": 0.194, "highest_NQR_line_MHz": 0.148}, "H4": {"Vzz_1e21_V_per_m2": 2.8, "asymmetry": 0.04, "isotope": "2H", "quadrupole_coupling_size_MHz": 0.193, "highest_NQR_line_MHz": 0.147}, "H5": {"Vzz_1e21_V_per_m2": 2.84, "asymmetry": 0.06, "isotope": "2H", "quadrupole_coupling_size_MHz": 0.196, "highest_NQR_line_MHz": 0.15}, "H6": {"Vzz_1e21_V_per_m2": 2.1, "asymmetry": 0.23, "isotope": "2H", "quadrupole_coupling_size_MHz": 0.145, "highest_NQR_line_MHz": 0.117}, "H7": {"Vzz_1e21_V_per_m2": 2.73, "asymmetry": 0.03, "isotope": "2H", "quadrupole_coupling_size_MHz": 0.189, "highest_NQR_line_MHz": 0.143}, "H8": {"Vzz_1e21_V_per_m2": 2.73, "asymmetry": 0.07, "isotope": "2H", "quadrupole_coupling_size_MHz": 0.189, "highest_NQR_line_MHz": 0.145}, "H9": {"Vzz_1e21_V_per_m2": 2.83, "asymmetry": 0.08, "isotope": "2H", "quadrupole_coupling_size_MHz": 0.195, "highest_NQR_line_MHz": 0.151}, "H10": {"Vzz_1e21_V_per_m2": 2.78, "asymmetry": 0.04, "isotope": "2H", "quadrupole_coupling_size_MHz": 0.192, "highest_NQR_line_MHz": 0.146}, "H11": {"Vzz_1e21_V_per_m2": 2.28, "asymmetry": 0.22, "isotope": "2H", "quadrupole_coupling_size_MHz": 0.158, "highest_NQR_line_MHz": 0.127}, "H12": {"Vzz_1e21_V_per_m2": 2.15, "asymmetry": 0.18, "isotope": "2H", "quadrupole_coupling_size_MHz": 0.148, "highest_NQR_line_MHz": 0.118}, "H13": {"Vzz_1e21_V_per_m2": 2.87, "asymmetry": 0.04, "isotope": "2H", "quadrupole_coupling_size_MHz": 0.198, "highest_NQR_line_MHz": 0.151}, "O1": {"Vzz_1e21_V_per_m2": 21.6, "asymmetry": 0.68, "isotope": "17O", "quadrupole_coupling_size_MHz": 13.3, "highest_NQR_line_MHz": 3.72}, "O2": {"Vzz_1e21_V_per_m2": -13.0, "asymmetry": 0.41, "isotope": "17O", "quadrupole_coupling_size_MHz": 8.07, "highest_NQR_line_MHz": 2.35}, "O3": {"Vzz_1e21_V_per_m2": -20.9, "asymmetry": 0.96, "isotope": "17O", "quadrupole_coupling_size_MHz": 13.0, "highest_NQR_line_MHz": 3.45}, "O4": {"Vzz_1e21_V_per_m2": 12.2, "asymmetry": 0.17, "isotope": "17O", "quadrupole_coupling_size_MHz": 7.53, "highest_NQR_line_MHz": 2.25}, "O5": {"Vzz_1e21_V_per_m2": 21.8, "asymmetry": 0.66, "isotope": "17O", "quadrupole_coupling_size_MHz": 13.5, "highest_NQR_line_MHz": 3.78}, "N1": {"Vzz_1e21_V_per_m2": 7.43, "asymmetry": 0.65, "Vzz_axis": "towards a neighbouring N", "isotope": "14N", "quadrupole_coupling_size_MHz": 3.67, "highest_NQR_line_MHz": 3.35}, "N2": {"Vzz_1e21_V_per_m2": 7.36, "asymmetry": 0.8, "Vzz_axis": "towards a neighbouring N", "isotope": "14N", "quadrupole_coupling_size_MHz": 3.64, "highest_NQR_line_MHz": 3.45}, "N3": {"Vzz_1e21_V_per_m2": 0.4, "asymmetry": 0.15, "Vzz_axis": "at 88° to its shortest bond (to O)", "isotope": "14N", "quadrupole_coupling_size_MHz": 0.198, "highest_NQR_line_MHz": 0.156}}}, "structure": {"cell": {"a": 7.342, "b": 8.529, "c": 10.464, "alpha": 72.35, "beta": 69.73, "gamma": 75.59}, "sites": [["C", "2i", 0.0072, 0.237, 0.1564], ["C", "2i", 0.0306, 0.2618, 0.5025], ["C", "2i", 0.0365, 0.3082, 0.3602], ["C", "2i", 0.0758, 0.7463, 0.705], ["C", "2i", 0.0927, 0.841, 0.3718], ["C", "2i", 0.0919, 0.8221, 0.9053], ["C", "2i", 0.1825, 0.411, 0.2916], ["C", "2i", 0.2513, 0.5014, 0.1433], ["C", "2i", 0.2625, 0.7917, 0.63], ["C", "2i", 0.2761, 0.8683, 0.8301], ["C", "2i", 0.3603, 0.8537, 0.6913], ["C", "2i", 0.3755, 0.9291, 0.9019], ["H", "2i", 0.0255, 0.8834, 0.2867], ["H", "2i", 0.025, 0.8347, 1.0122], ["H", "2i", 0.1159, 0.949, 0.3956], ["H", "2i", 0.1334, 0.5315, 0.095], ["H", "2i", 0.1528, 0.2655, 0.0962], ["H", "2i", 0.1979, 0.3227, 0.6074], ["H", "2i", 0.2383, 0.7699, 0.3345], ["H", "2i", 0.3, 0.6156, 0.135], ["H", "2i", 0.3333, 0.7751, 0.5243], ["H", "2i", 0.3748, 0.4249, 0.0839], ["H", "2i", 0.3693, 0.4843, 0.3764], ["H", "2i", 0.3992, 0.9859, 0.1146], ["H", "2i", 0.5034, 0.8898, 0.6325], ["O", "2i", 0.2005, 0.2894, 0.7699], ["O", "2i", 0.3039, 0.9302, 0.0272], ["O", "2i", 0.3853, 0.3562, 0.8618], ["O", "2i", 0.4555, 0.0215, 0.1757], ["O", "2i", 0.4535, 0.4064, 0.6349], ["N", "2i", 0.1662, 0.3315, 0.5146], ["N", "2i", 0.2561, 0.4224, 0.3885], ["N", "2i", 0.347, 0.3507, 0.7578]], "relaxed_in": "r²SCAN+rVV10", "starting_structure": "a measured one from the Crystallography Open Database"}, "ground_state": {"method": "r²SCAN+rVV10", "program": "dft", "energy_above_hull_meV_per_atom": 301, "magnetic_order": "none"}, "notes_on_the_results": {"notes": ["By Löwdin's projections, N1's p orbital along the axis of Vzz holds 1.05 electrons, and the two across it 1.41 each on average; N2's p orbital along the axis of Vzz holds 1.05 electrons, and the two across it 1.41 each on average; N3's p orbital along the axis of Vzz holds 0.98 electrons, and the two across it 1.07 each on average. These counts move charge from anions to cations, so they compare only between sites with like neighbours, and to about 0.03 electron. In our tests such counts followed large changes of a gradient, but not always those of about 10%.", "Where the asymmetry is near 1, Vzz's sign and axis say little.", "The remaining notes are on the crystal's structure and ground state.", "Its volume ends 7% smaller than in the measured structure from which it began. The calculation leaves out thermal and zero-point expansion."]}, "run_times": {"this_property": ["r²SCAN+rVV10 single point with electric field gradients (66 atoms, 75 k-points): 25 s on 16 vCPUs (AMD EPYC).", "r²SCAN+rVV10 single point (66 atoms, 75 k-points): 50 s on 16 vCPUs (AMD EPYC).", "Together these used 20 vCPU-minutes."]}}